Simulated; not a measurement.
{"formula": "AgHgAsS3", "space_group": "Cc", "property": "spontaneous polarisation and its reversal", "method": {"name": "r²SCAN, with a search for a non-polar structure from which the Berry phase could be followed, at 0 K", "program": "The DFT code, with our own scripts for that search", "known_error": "In our tests on eight crystals a second program repeated the reference's energy within about 4 meV per atom, but those references all had sound paths to their crystals, and lay less than 200 meV per atom above them."}, "notes": ["The reference was relaxed with its symmetry held, and is given with its own axes, origin and order of sites.", "The search went on to far references, which take a large shear, or a shift of over 1.2 Å for some atom or 0.56 Å as a root mean square.", "Of five far references that were found, DFT was given only the one that a learned potential, PET-OMat, chose after relaxing each itself. No value here is the potential's.", "References were sought only in the crystal's primitive cell. An antipolar order that needs a larger cell wasn't tried, and could lie far lower, even below the crystal.", "The values leave out spin–orbit coupling.", "The remaining notes are on the crystal's structure and ground state.", "r²SCAN puts Cu's and Ag's filled d levels too high, so such a compound's gap is typically 0.6 to 1.1 eV too narrow, and can close."], "caution": "Some of these results are doubtful; see the notes after them.", "values": {"spontaneous_polarisation_μC_per_cm2": null, "switching_barrier_upper_bound_meV_per_atom": null, "polar_well_depth_upper_bound_meV_per_atom": null, "ideal_switching_field_upper_bound_MV_per_cm": null, "reference_energy_above_the_crystal_meV_per_atom": 131, "reference_structure": {"space_group": "C2/c", "cell": {"a": 6.718, "b": 11.609, "c": 6.527, "beta": 110.89}, "sites": [["Ag", "4e", 0, 0.2465, 0.25], ["Hg", "4e", 0, 0.9111, 0.25], ["As", "4e", 0, 0.5728, 0.25], ["S", "4c", 0.25, 0.25, 0], ["S", "8f", 0.2275, 0.4276, 0.5049]]}}, "structure": {"cell": {"a": 6.701, "b": 11.339, "c": 7.848, "beta": 114.13}, "sites": [["Ag", "4a", 0, 0.0195, 0], ["Hg", "4a", 0.0231, 0.3189, 0.5332], ["As", "4a", 0.0278, 0.3528, 0.0485], ["S", "4a", 0.3953, 0.375, 0.1936], ["S", "4a", 0.4268, 0.0093, 0.1742], ["S", "4a", 0.469, 0.2855, 0.7377]], "relaxed_in": "r²SCAN", "starting_structure": "a measured one from the Crystallography Open Database"}, "ground_state": {"method": "r²SCAN", "program": "dft", "energy_above_hull_meV_per_atom": 4, "magnetic_order": "none"}, "notes_on_the_results": {"notes": ["No polarisation or barrier is given. The reference is a non-polar structure halfway to the reversed crystal, but it has no gap, or one under 0.15 eV, in r²SCAN (whose gaps are usually too narrow). Each atom is taken straight to a nearby place of its kind in the reversed copy, so routes on which a group turns far, and most on which layers slide, aren't tried.", "With no path to it, a reference this high says little of how firmly the crystal is polar, and no depth is given for the polar well.", "A far one, in space group P-1, lies 138 meV per atom above the crystal. It gives no polarisation, since on the way to it the gap closes, or falls under 0.15 eV, in r²SCAN (whose gaps are usually too narrow)."]}, "run_times": {"this_property": ["r²SCAN relaxation (12 atoms, 36 k-points, 10 steps): 25 s on 4 vCPUs (AMD EPYC).", "r²SCAN relaxation, 3 runs (12 atoms): from 10 s (48 k-points, 3 steps) to 39 s (48 k-points, 19 steps) on 16 vCPUs (AMD EPYC), summing to 64 s.", "r²SCAN single point, 2 runs (12 atoms): 13 s (144 k-points) and 17 s (448 k-points) on 16 vCPUs (AMD EPYC).", "The learned potential PET-OMat, screening of polarisation-switching paths (12 atoms, 5 paths): 38 s on 4 vCPUs (Intel Xeon).", "r²SCAN single point with band energies, 2 runs (12 atoms, 48 k-points): 13 s (bands at 61 k-points) and 14 s (bands at 155 k-points) on 16 vCPUs (AMD EPYC).", "r²SCAN single point with band energies (12 atoms, 48 k-points, bands at 30 k-points): 21 s on 4 vCPUs (AMD EPYC).", "r²SCAN single point with Berry-phase polarisation, 6 runs (12 atoms, 180 k-points): 67 s to 1.7 min each on 16 vCPUs (AMD EPYC), summing to 8.1 min.", "r²SCAN single point with Berry-phase polarisation, stopped by an error, 2 runs (12 atoms, 180 k-points): 37 to 46 s each on 16 vCPUs (AMD EPYC).", "Together these used 3.2 vCPU-hours."]}}